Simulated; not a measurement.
{"formula": "NdSbTe", "space_group": "P4/nmm", "property": "a calculation that gave no result", "of": {"calculation": "the vibrations' shifts with pressure"}, "method": {"name": "the vibrations' shifts with pressure, for the crystal as relaxed in r²SCAN+rVV10", "program": "our DFT code"}, "notes": ["The remaining notes are on the crystal's structure and ground state.", "Nd is calculated as trivalent, with its 4f electrons held in the core, so their moment and levels are left out. Its PAW file is pslibrary's, regenerated with an added f projector that was set by agreement with VASP.", "The ground state's values with spin–orbit coupling are our DFT code's without it, plus the changes that VASP finds in r²SCAN, since our DFT code can't add it with our PAW files that hold 4f electrons in the core."], "structure": {"origin_choice": 2, "cell": {"a": 4.32, "c": 9.549}, "sites": [["Nd", "2c", 0.25, 0.25, 0.2757], ["Sb", "2a", 0.75, 0.25, 0], ["Te", "2c", 0.25, 0.25, 0.6234]], "relaxed_in": "r²SCAN+rVV10", "starting_structure": "a calculated one from the Materials Project"}, "ground_state": {"method": "r²SCAN+rVV10", "program": "our DFT code", "energy_above_hull_meV_per_atom": 0, "magnetic_order_without_4f_moments": "none"}, "notes_on_the_results": {"notes": ["The force constants of the relaxed, squeezed and stretched cells couldn't all be had. The electrons settled in another state."]}, "run_times": {"this_calculation": ["Our DFT code, r²SCAN+rVV10 relaxation in a fixed cell, 5 runs (6 atoms, 216 k-points): from 21 s (2 steps) to 35 s (4 steps) on 4 vCPUs (Intel Xeon), summing to 2.4 min.", "Our DFT code, r²SCAN+rVV10 finite-difference Γ-point phonons with their ground state, 2 runs (6 atoms, 486 k-points): 2.1 to 2.2 min each on 16 vCPUs (Intel Xeon).", "Together these used 80 vCPU-minutes."]}}